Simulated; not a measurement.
{"formula": "Sc2Rh4GeSi", "space_group": "Amm2", "property": "plasma frequency and Fermi velocity", "method": {"name": "r²SCAN", "program": "The DFT code and BoltzTraP2 26.3.1", "known_error": "In our tests on 28 metals, its plasma frequencies missed the measured ones by 13% in the median and were mostly too high, most of all in the magnets Fe and FeSn, at 1.7 and 2.6 times the measured."}, "notes": ["BoltzTraP2 interpolated the bands from 5340 irreducible k-points. The sums over the Fermi surface are at 300 K, without spin–orbit coupling. The plasma frequency is Drude's, unscreened. All electrons are taken to have one mean free path λ, which isn't calculated. Correlations that make electrons heavier are left out."], "values": {"plasma_frequency_eV": 3.87, "rms_fermi_velocity_1e5_m_per_s": 4.41, "resistivity_times_mean_free_path_1e-16_ohm_m2": 15.6, "lowest_plasma_frequency_eV": 3.6, "highest_plasma_frequency_eV": 4.04, "resistivity_times_mean_free_path_along_best_axis_1e-16_ohm_m2": 14.1, "resistivity_times_mean_free_path_along_worst_axis_1e-16_ohm_m2": 17.9}, "structure": {"cell": {"a": 7.277, "b": 3.089, "c": 10.817}, "sites": [["Sc", "2a", 0, 0, 0], ["Sc", "2b", 0.5, 0, 0.0546], ["Rh", "4c", 0.212, 0, 0.6602], ["Rh", "4c", 0.2988, 0, 0.3897], ["Ge", "2a", 0, 0, 0.2737], ["Si", "2b", 0.5, 0, 0.7818]], "relaxed_in": "r²SCAN", "starting_structure": "a calculated one from the Open Quantum Materials Database"}, "ground_state": {"method": "r²SCAN", "program": "dft", "energy_above_hull_meV_per_atom": 71, "magnetic_order": "none"}, "notes_on_the_results": {"notes": ["The plasma frequency is 4.04 eV along a, 3.94 along b and 3.60 along c, with a root mean square of 3.87. On their own k-mesh, these sums have 0.45 states per eV and atom at the Fermi level.", "The resistivity times λ is 14.1 × 10⁻¹⁶ Ω m² along b, 15.4 along a and 17.9 along c, with a harmonic mean of 15.6."]}, "run_times": {"this_property": ["r²SCAN single point with band energies (8 atoms, 432 k-points, bands at 120 k-points): 36 s on 4 vCPUs (AMD EPYC).", "r²SCAN single point with band energies, 12 runs (8 atoms, 432 k-points): from 13 s (bands at 320 k-points) to 29 s (bands at 1,335 k-points) on 16 vCPUs (AMD EPYC), summing to 4.0 min.", "BoltzTraP2, band interpolation and Boltzmann transport, 4 runs (8 atoms, 4 bands): from 4 s (120 irreducible k-points) to 21 s (1,974 irreducible k-points) on 4 vCPUs (AMD EPYC), summing to 36 s.", "BoltzTraP2, band interpolation and Boltzmann transport (8 atoms, 4 bands, 5,340 irreducible k-points): 2.4 min on 32 vCPUs (AMD EPYC).", "Together these used 2.4 vCPU-hours."]}}